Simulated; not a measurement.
{"series": "Responses to fields and strains: Fluorite oxides with 2 Ca on cation sites and 2 anion vacancies, in a cell of 32 formula units, stress-free", "what_changes": "the host", "about": "These values are gathered from the members' own records, and the series may have further members that aren't given here. A pair of members is compared in the methods that have both. The methods disagree on it if two put it in opposite orders, each by more than any stated margin, and it's otherwise too close to tell if one is within that margin. Signs are counted likewise. A percentage is null where the mean size is within the margin. Agreement between methods doesn't show that they're right.", "quantities": [{"quantity": "the polar phase's mean static permittivity", "methods_and_checks": ["DFT, for one domain at 0 K, from structures that the learned potential PET-MAD proposed. Each functional has its own relaxations. Against measurements, the static permittivity of stress-free cells in r²SCAN+rVV10 had errors of −31 to +145% (8 values) in HfO2 and its alloys and −11 to +27% (6 values) in ZrO2 and its alloys."], "members": [{"member": "Hf0.5Zr0.5O2", "r²SCAN+rVV10": 22.8, "r²SCAN": 23.4, "PBEsol": 24.1, "LDA": 22.9, "HSE06": 22.6}, {"member": "HfO2", "r²SCAN+rVV10": 20.7, "r²SCAN": 21.3, "PBEsol": 22.0, "LDA": 20.9, "HSE06": 20.7}, {"member": "ZrO2", "note": "In every method the polar cell lies 42% of the way from the pure phase to the tetragonal phase, so its piezoelectric constants can be far from an undistorted one's.", "r²SCAN+rVV10": 32.2, "r²SCAN": 33.2, "PBEsol": 32.8, "HSE06": 31.4}, {"member": "Hf0.75Zr0.25O2", "r²SCAN+rVV10": 21.6, "r²SCAN": 22.2, "PBEsol": 22.8, "LDA": 21.7, "HSE06": 21.4}, {"member": "Hf0.25Zr0.75O2", "r²SCAN+rVV10": 24.0, "r²SCAN": 24.7, "PBEsol": 25.3, "LDA": 24.0, "HSE06": 23.8}], "agreement": {"margin": 0.3, "all methods": {"on_each_member's_sign": {"agree": 5, "disagree": 0}, "on_each_pair's_order": {"agree": 10, "disagree": 0}}, "r²SCAN against r²SCAN+rVV10": {"on_each_member's_sign": {"agree": 5, "disagree": 0}, "on_each_pair's_order": {"agree": 10, "disagree": 0}, "mean_difference": 0.7, "mean_absolute_difference_as_percent_of_the_mean_size": 2.9, "mean_absolute_difference_in_changes_between_members_as_percent_of_their_mean_size": 3.5}, "PBEsol against r²SCAN+rVV10": {"on_each_member's_sign": {"agree": 5, "disagree": 0}, "on_each_pair's_order": {"agree": 10, "disagree": 0}, "mean_difference": 1.14, "mean_absolute_difference_as_percent_of_the_mean_size": 4.7, "mean_absolute_difference_in_changes_between_members_as_percent_of_their_mean_size": 5.9}, "HSE06 against r²SCAN+rVV10": {"on_each_member's_sign": {"agree": 5, "disagree": 0}, "on_each_pair's_order": {"agree": 10, "disagree": 0}, "mean_difference": -0.28, "mean_absolute_difference_in_changes_between_members_as_percent_of_their_mean_size": 6.3}, "LDA against r²SCAN+rVV10": {"on_each_member's_sign": {"agree": 4, "disagree": 0}, "on_each_pair's_order": {"agree": 6, "disagree": 0}, "mean_difference": 0.1, "mean_absolute_difference_as_percent_of_the_mean_size": 0.4, "mean_absolute_difference_in_changes_between_members_as_percent_of_their_mean_size": 5.4}}}, {"quantity": "the polar phase's e33, in C/m²", "methods_and_checks": ["DFT, for one domain at 0 K, from structures that the learned potential PET-MAD proposed. Each functional has its own relaxations. Signs are for an axis along the polarisation, as counted from the fluorite structure. This quantity wasn't checked against measurements in HfO2 or ZrO2."], "members": [{"member": "Hf0.5Zr0.5O2", "PBEsol": -1.1, "LDA": -1.3, "HSE06": -0.95}, {"member": "HfO2", "r²SCAN": -1.06, "PBEsol": -1.11, "LDA": -1.24, "HSE06": -1.03}, {"member": "ZrO2", "note": "In every method the polar cell lies 42% of the way from the pure phase to the tetragonal phase, so its piezoelectric constants can be far from an undistorted one's.", "r²SCAN": 0.23, "PBEsol": 0.24, "HSE06": 0.19}, {"member": "Hf0.75Zr0.25O2", "r²SCAN": -1.05, "PBEsol": -1.12, "LDA": -1.29, "HSE06": -1.0}, {"member": "Hf0.25Zr0.75O2", "r²SCAN": -1.06, "PBEsol": -1.15, "LDA": -1.37, "HSE06": -0.96}]}, {"quantity": "the polar phase's d33 with its plane clamped, in pm/V", "methods_and_checks": ["DFT, for one domain at 0 K, from structures that the learned potential PET-MAD proposed. Each functional has its own relaxations. Signs are for an axis along the polarisation, as counted from the fluorite structure. This quantity wasn't checked against measurements in HfO2 or ZrO2."], "members": [{"member": "Hf0.5Zr0.5O2", "r²SCAN": -2.72, "PBEsol": -3.07, "LDA": -3.43, "HSE06": -2.48}, {"member": "HfO2", "r²SCAN": -2.74, "PBEsol": -3.0, "LDA": -3.23, "HSE06": -2.64}, {"member": "ZrO2", "note": "In every method the polar cell lies 42% of the way from the pure phase to the tetragonal phase, so its piezoelectric constants can be far from an undistorted one's.", "r²SCAN": 0.72, "PBEsol": 0.78, "HSE06": 0.58}, {"member": "Hf0.75Zr0.25O2", "r²SCAN": -2.78, "PBEsol": -3.09, "LDA": -3.41, "HSE06": -2.58}, {"member": "Hf0.25Zr0.75O2", "r²SCAN": -2.87, "PBEsol": -3.24, "LDA": -3.69, "HSE06": -2.53}]}, {"quantity": "the tetragonal phase's mean static permittivity", "methods_and_checks": ["DFT, for one domain at 0 K, from structures that the learned potential PET-MAD proposed. Each functional has its own relaxations. Against measurements, the static permittivity of stress-free cells in r²SCAN+rVV10 had errors of −31 to +145% (8 values) in HfO2 and its alloys and −11 to +27% (6 values) in ZrO2 and its alloys."], "members": [{"member": "Hf0.5Zr0.5O2", "note": "In every method the tetragonal cell has distorted with the cell's own period, and only 40 to 53% of the Hf and Zr that could have eight bonds keep them. That can halve its permittivity.", "r²SCAN+rVV10": 32.0, "r²SCAN": 31.7, "PBEsol": 40.0, "LDA": 33.7, "HSE06": 34.1}, {"member": "HfO2", "note": "In every method the tetragonal cell has distorted with the cell's own period, and only 36 to 49% of the Hf and Zr that could have eight bonds keep them. That can halve its permittivity.", "r²SCAN+rVV10": 27.8, "r²SCAN": 29.8, "PBEsol": 28.9, "LDA": 27.9, "HSE06": 30.1}, {"member": "ZrO2", "note": "In r²SCAN, PBEsol and HSE06 the tetragonal cell has distorted with the cell's own period, and only 49 to 62% of the Hf and Zr that could have eight bonds keep them. That can halve its permittivity. The other methods are in a less distorted form. In r²SCAN+rVV10 the tetragonal cell would deform if it were wholly free, so its permittivity is only that of a held cell. The other methods weren't tested for that.", "PBEsol": 44.2, "LDA": 36.0, "HSE06": 33.5}, {"member": "Hf0.75Zr0.25O2", "note": "In every method the tetragonal cell has distorted with the cell's own period, and only 36 to 53% of the Hf and Zr that could have eight bonds keep them. That can halve its permittivity. The tetragonal phase's ions don't respond linearly to fields of ±1 MV/cm in r²SCAN+rVV10, so its linear values may hold only for much smaller ones.", "r²SCAN+rVV10": 30.8, "r²SCAN": 31.7, "PBEsol": 32.6, "LDA": 34.5, "HSE06": 33.5}, {"member": "Hf0.25Zr0.75O2", "note": "In every method the tetragonal cell has distorted with the cell's own period, and only 44 to 53% of the Hf and Zr that could have eight bonds keep them. That can halve its permittivity.", "r²SCAN+rVV10": 34.0, "r²SCAN": 34.0, "PBEsol": 35.7, "LDA": 34.8, "HSE06": 35.3}]}, {"quantity": "the monoclinic phase's mean static permittivity", "methods_and_checks": ["DFT, for one domain at 0 K, from structures that the learned potential PET-MAD proposed. Each functional has its own relaxations. Against measurements, the static permittivity of stress-free cells in r²SCAN+rVV10 had errors of −31 to +145% (8 values) in HfO2 and its alloys and −11 to +27% (6 values) in ZrO2 and its alloys."], "members": [{"member": "Hf0.5Zr0.5O2", "r²SCAN+rVV10": 18.0, "r²SCAN": 18.5, "PBEsol": 19.0, "LDA": 17.9, "HSE06": 17.8}, {"member": "HfO2", "r²SCAN+rVV10": 16.9, "r²SCAN": 17.3, "PBEsol": 17.8, "LDA": 16.9, "HSE06": 16.8}, {"member": "ZrO2", "r²SCAN+rVV10": 19.3, "r²SCAN": 19.7, "PBEsol": 20.1, "LDA": 18.9, "HSE06": 19.1}, {"member": "Hf0.75Zr0.25O2", "r²SCAN+rVV10": 17.4, "r²SCAN": 17.9, "PBEsol": 18.4, "LDA": 17.4, "HSE06": 17.2}, {"member": "Hf0.25Zr0.75O2", "r²SCAN+rVV10": 18.7, "r²SCAN": 19.1, "PBEsol": 19.6, "LDA": 18.4, "HSE06": 18.5}], "agreement": {"margin": 0.2, "all methods": {"on_each_member's_sign": {"agree": 5, "disagree": 0}, "on_each_pair's_order": {"agree": 10, "disagree": 0}}, "r²SCAN against r²SCAN+rVV10": {"on_each_member's_sign": {"agree": 5, "disagree": 0}, "on_each_pair's_order": {"agree": 10, "disagree": 0}, "mean_difference": 0.44, "mean_absolute_difference_as_percent_of_the_mean_size": 2.4, "mean_absolute_difference_in_changes_between_members_as_percent_of_their_mean_size": 4.9}, "PBEsol against r²SCAN+rVV10": {"on_each_member's_sign": {"agree": 5, "disagree": 0}, "on_each_pair's_order": {"agree": 10, "disagree": 0}, "mean_difference": 0.92, "mean_absolute_difference_as_percent_of_the_mean_size": 5.1, "mean_absolute_difference_in_changes_between_members_as_percent_of_their_mean_size": 8.2}, "LDA against r²SCAN+rVV10": {"on_each_member's_sign": {"agree": 5, "disagree": 0}, "on_each_pair's_order": {"agree": 10, "disagree": 0}, "mean_difference": -0.16, "mean_absolute_difference_as_percent_of_the_mean_size": 0.9, "mean_absolute_difference_in_changes_between_members_as_percent_of_their_mean_size": 18.0}, "HSE06 against r²SCAN+rVV10": {"on_each_member's_sign": {"agree": 5, "disagree": 0}, "on_each_pair's_order": {"agree": 10, "disagree": 0}, "mean_difference": -0.18, "mean_absolute_difference_as_percent_of_the_mean_size": 1.0, "mean_absolute_difference_in_changes_between_members_as_percent_of_their_mean_size": 3.3}}}]}